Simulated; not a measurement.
{"film": "RuAl", "face": "RuAl(100)", "precursor": "Ru(acac)3", "co_reactants": ["Al(C2H5)3"], "abbreviations": {"Hacac": "acetylacetone (enol), C5H8O2", "acac": "acetylacetonate, C5H7O2"}, "about": "A calculated cycle of thermal atomic layer deposition (ALD), in growth on one face of the film itself, so it says nothing of nucleation on another material. Its values are calculated, and use a measurement only where they say so. The precursor and the process may never have been tried, and volatility wasn't calculated. * marks an adsorbed species, (g) a gas and (s) a solid. Formulas show which atoms are joined, and no multiple bonds.", "caveat": "In rev-vdW-DF2's tests of this slab with Cl, CO and an adatom, a finer k-mesh than the energies' moved an energy of adsorption by up to 0.02 eV (0.9%), a wider cell (where the site was the same) by 0.02 eV (0.9%), and more held layers by 0.02 eV (1.2%), where the percentages are of those energies' mean size.", "series": ["Thermal ALD on RuAl(100) with Al(C2H5)3, in which the metal's precursor changes", "Thermal ALD on RuAl(100) from Ru(acac)3, in which the co-reactant changes", "Thermal ALD from Ru(acac)3 and Al(C2H5)3, in which the film or its face changes"], "conditions": "Ru(acac)3 at 10 Pa for 2 s, then Al(C2H5)3 at 100 Pa for 10 s, each followed by 5 s in vacuum. Single Al(C2H5)3 units are in equilibrium with larger molecules, which are taken to land as such units with no barrier.", "method": {"slab": "The slab was cut from the crystal at rev-vdW-DF2's lattice (a = 2.993 Å), and is 8.8 Å thick, with its lowest 57% of atoms held and Al outermost. In rev-vdW-DF2 it had the lowest surface energy of 8 endings of 5 low-index faces that aren't polar, each in its smallest cell, at chemical potentials midway between those of the film's equilibria with its two neighbouring solids.", "dft": "Plane-wave PAW DFT in our DFT code. Each adsorbed fragment and each step was calculated alone on a slab about 11 to 14 Å wide. Learned potentials proposed poses and paths, and rev-vdW-DF2 gave the structures and the adsorbates' harmonic vibrations. r²SCAN+rVV10, optB88-vdW and RPBE are single points on those. optB88-vdW is close kin to rev-vdW-DF2, so their agreement shows little. RPBE has no dispersion, and can leave a molecule unbound on those structures, which acts as a false barrier to its landing, so its kinetics means little for bulky precursors.", "network": "The steps were listed by rule: the loss of each ligand, the scissions of small fragments, chosen transfers of H and of ligands, and the ways to volatile products. A step outside that list may be faster. A metal complex or silane that any of our cycles doses is taken only in the pose in which it lands, even where a step makes it on the face. Some have a form that is lower by 0.2 to about 2 eV, so such a step can be far too slow. A larger ligand breaks down only by the one or two routes that a rough search with the learned potential PET-MAD found easiest, and takes H in one order. That choice matters: for one Ru precursor, adding other cycles' carbon fragments cut the growth 7 to 600 times, and the precursor's own deposition thousands of times. The co-reactant by itself runs on all this cycle's steps, which depend on the precursor's ligands, so its own deposit, and whether growth counts as self-limited, can differ greatly between cycles on one face.", "rates": "Harmonic transition-state theory, on the adsorbates' own modes less a saddle's lowest, with those under 50 cm⁻¹ raised to that, and ideal gases with their full entropy. There's no tunnelling, and equivalent paths count once. Diffusion and a molecule's landing in its adsorbed state are assumed to have no barrier. An atom joins or leaves a solid, with no barrier, as a bare adatom. On a flat face a lone one usually lies well above the solid, so the last ligand may leave more easily at a real step or island. A metal atom can also do so with one of the face's O, as at a kink, and in a further run with one halogen. Either can give etching, which may or may not be real. Where DFT's layers of a compound film's own elements, or of Al or Zn, gather into islands, atoms also pass straight between those and the solids, which can speed etching as well as growth, though a step's values are a lone adatom's. Other atoms first have to leave theirs.", "simulation": "Our own mean-field rate equations, with 15 sites a nm² and nothing fitted to measurements, ran from the clean face for up to 100 cycles. Residues can go on building up for thousands, so even a growth that isn't marked as still changing may later fall, or stop. By-products never return, one with a metal, Si or B but no C or H leaves no faster than its vapour pressure in that functional allows (where it isn't also a reactant, and the calculated solids and 100 Pa of O2 can make it up; RPBE's is often many powers of ten above the others', and can give false etching), and the face keeps its structure. In a cycle, residues stay on top and block the face, and a solid that their chemical potentials favour is only noted. The precursor was also run by itself, on the steps that all its cycles on this face share, and once more with its metal's carbides, nitrides, oxides and phosphides free to grow and one atomic layer of the film within reach. Any carbon of its own can also become graphite, with no barrier, in a third such run, and in no other. In those three its own O, and its N except on a nitride, are crowded as its other fragments are. No other solid has a surface of its own, so the model can miss the growth of an oxide that ends a real window. The cycles ended sooner only where they repeated exactly, or were very slow to integrate. Any others are marked as still changing if their deposit varied by over 5% plus 0.005 atoms a nm² in the last 30, unless they swing. A swing's mean can depend on the time steps. The metal and each calculated compound of the film's two elements can grow, with no barrier to nucleation or to mixing, though a bare metal atom reaches a compound only through its pure solid, and one atomic layer of the earlier film can react in each cycle, or in the whole of a reactant's run by itself. Many windows rest on that depth. Bare foreign adatoms that are under 1e-20 a site name no solid, unless the face also holds islands of them, or bare carbon chains.", "crowding": "A fragment's binding weakens as in DFT's layers of it, or of one with the same two or more atoms other than H, and steeply beyond the densest, which a small cell can make too sharp for a large ligand. Any other, and NH3, is raised by the layer's spreading pressure times its van der Waals footprint, and if it's volatile by at most its binding. Any attraction in DFT's layers is left out, unless single atoms gather into islands. A gas with a calculated vapour pressure counts as volatile above 1e-4 Pa, a sharp switch that can itself start or stop the growth. Only this cycle's own layers lend their curves, so another cycle on this face may crowd the same fragment differently. A molecule that may lie on top of the layer takes almost no room, so one that evaporates slowly can pile up past a layer. A metal complex's saddle is raised as its reactants are, and any other by the mean of its two sides. There are no hydrogen bonds between unlike species, so NH3 and H2O are hindered too much. In 5678 of our rev-vdW-DF2 calculations of a fragment or a saddle in a layer of another, made after this rule was chosen, the mean rise was 0.52 eV, and 0.80 eV by this rule, whose mean error was 0.50 eV (77% of the rises' mean size). 40% of those layers were of O, CO, Cl or F, and 75% on pure metals. A full layer can jam, since a step's products need their whole size in it, which can give a false lack of growth. Growth can be very sensitive to those sizes: making one residue 7% smaller cut one cycle's a hundredfold, and giving fragments that differ only in H their own sizes, in place of one, moved some onsets by over 200 K, in several functionals alike. The model also assumes that H crowds only H, that bare metal atoms crowd only each other, that a co-reactant's own O, N, halogen, Si, B, Al or Zn species crowd only each other (but for O beside a halide or oxide precursor), and that all the rest crowd each other. In DFT's layers those groups do crowd each other. The assumption stands in for a real layer's defects and for reactions on top of it, so the groups' amounts can add up to more than a real face holds. One further run has a single group. Where a layer was calculated in two cells, and its lone fragment binds more strongly in the wider one than in the narrower, that gain is left out, as is any smaller repulsion."}, "checks_against_measurements": ["This model missed our pass mark against published processes (70% of each outcome right, and temperatures within 50 K, better than guessing their median and 75% in order). So did an earlier version, whose cases guided its changes. It ran at its own doses, on flat faces, and is fitted to no case, but wasn't built blind to any. Growth counted, self-limited or not, at any temperature that the paper tried, unless one foreign solid stayed favoured. The figures are rev-vdW-DF2's. Its new cases are too few for a pass. Of 6 processes that grew the metal, it grew it in 3, but all of those are just old cases with one more dose. In 6 that grew an oxide or a nitride, it grew no metal, but nothing else either. For 7 precursors, its temperatures of decomposition were a mean 219 K from the published ones (42% of the absolute temperature; +162 K with its sign), or 120 K (23%; +40 K) if their carbon can become graphite, against 85 K for guessing their median. Many of the published ones are only upper bounds, and one is disputed. On the old cases, which are no test of the changes, it grew the metal in 19 of the 24 that did (RPBE in 4, and rev-vdW-DF2 in 2 if every adsorbate crowds every other), and wrongly in 3 of the 11 that didn't. It was off by 78 K (16%; +58 K) in 18 lowest reported temperatures of growth, against 47 K for guessing, and by 267 K (50%; +255 K) in 8 of decomposition, or 126 K (24%; +37 K) with graphite, against 86 K. Temperatures outside 50 to 650 °C count as those ends, and without graphite 9 of the 15 precursors didn't decompose below 650 °C. Most of the processes that grew the metal burn the ligands of Ru, Rh or Ir, and none confirms the model's growth from a chloride, or of a silicide or an aluminide.", "Against the tabulated enthalpies of 26 whole reactions of 12 precursors (halides, carbonyls and RuO₄), for each molecule of precursor, the mean absolute error was 1.57 eV (47% of the mean size) in rev-vdW-DF2, 1.59 (47%) in r²SCAN+rVV10, 1.94 (57%) in optB88-vdW and 1.76 (52%) in RPBE. Every one was too far uphill in every method, so the methods' spread doesn't show this error. VASP repeated three of them in all but RPBE, and was a further 0.05 to 0.36 eV uphill (2% to 13% of the error). In rev-vdW-DF2, 93 differences between them of over 0.3 eV (5.1 on average) were 15% off, and 95% had the right sign. So rev-vdW-DF2 missed our pass mark (0.5 eV and 15%). For 3 that burn two precursors' ligands, the mean absolute error was 5.53 eV (8.9% of the mean size) in rev-vdW-DF2, 4.46 (7.1%) in r²SCAN+rVV10, 5.67 (9.1%) in optB88-vdW and 4.88 (7.8%) in RPBE. So rev-vdW-DF2 missed our pass mark (the same).", "Against 15 barriers of small molecules on Ru, Rh, Ir and NiAl, derived from measurements (three are those of functionals that match molecular beams, one of them RPBE), the mean absolute error was 0.41 eV (46% of the mean size) in rev-vdW-DF2, 0.50 (55%) in r²SCAN+rVV10, 0.35 (39%) in optB88-vdW and 0.16 (18%) in RPBE. On average rev-vdW-DF2 put the 7 from the gas 0.56 eV (77%) too low, the 5 splittings on the surface 0.29 eV (31%) too low and the 3 recombinations 0.28 eV (22%) too high. In rev-vdW-DF2, 29 differences between them of over 0.2 eV (0.87 on average) were 58% off, and 86% had the right sign. So rev-vdW-DF2 missed our pass mark (0.2 eV and 25%, with differences under 50% off and 85% right in sign). RPBE met it. Trends between faces are barely tested. No measured case had a halogen, a precursor or a large ligand, or was on Mo or a silicide.", "Against 9 binding energies of H, O and small molecules on Ru, Rh and Ir, derived from measurements, the mean absolute error was 0.33 eV (29% of the mean size) in rev-vdW-DF2, 0.49 (43%) in r²SCAN+rVV10, 0.33 (29%) in optB88-vdW and 0.29 (25%) in RPBE. In rev-vdW-DF2, all of them were too strong. RPBE's error is mostly that of NH₃ and two alkanes, which it binds too weakly or not at all. In rev-vdW-DF2, 7 differences between them of over 0.2 eV (0.61 on average) were 25% off, and 100% had the right sign. So rev-vdW-DF2 missed our pass mark (0.2 eV and 25%, with differences under 50% off and 85% right in sign). Trends between faces are barely tested. No measured case had a halogen, a precursor or a large ligand, or was on Mo or a compound."], "this_network": {"fragments": 71, "steps": {"with a saddle": 94, "with no saddle on their lowest proposed path": 3, "with an estimated top": 6}, "layers": 14}, "how_steps_are_given": "Each functional's list is the reaction energy and the barrier (electronic, in eV), and log10 of the rate constant per second at 200, 300 and 400 °C. All are for the bare face, and count from reactants that lie apart, so crowding changes them. A rate is the constant times each reactant's coverage, and a landing's is for one site at its dose's pressure. The bonds and the prefactor are rev-vdW-DF2's, and the prefactor goes with the electronic barrier at 300 °C. The lists of fastest steps rank only scissions, chosen transfers and desorption, and not additions or most other reverse steps, which may be faster.", "cycle": {"simulation": "rev-vdW-DF2's at 250 °C", "outcome": "the cycles deposit an excess of the co-reactant's metal, off the film's composition, with solid Al2O3 favoured; the co-reactant by itself, from the clean face, goes on depositing its own metal", "its last cycle's balance for each Ru atom, to two figures, without traces but with side reactions, which an endless supply of gas can make huge": "Ru(acac)3(g) + 240 Al(C2H5)3(g) → 0.052 Ru4Al13(s) + 0.79 RuAl6(s) + 230 Al(s) + 0.28 Al(C2H5)2(acac)(g) + 0.32 Hacac(g) + 2 CH3CHCHC(CH3)O(g) + 0.19 CH3CHCH2(g) + 0.32 CH3CHO(g) + 0.15 CH3CCH(g) + 700 C2H4(g) + 7.8 C2H6(g) + 340 H2(g) + 2.5 H2O(g)", "route": "One closed route along that cycle's net flows, for one unit of RuAl6. Others run beside it, so its net reaction needn't be the balance.", "net": {"reaction": "Ru(acac)3(g) + 6 Al(C2H5)3(g) → RuAl6(s) + 3 CH3CHCHC(CH3)O(g) + 27/2 C2H4(g) + 9/2 C2H6(g) + 3 H2O(g)", "electronic energy, and free energy at 200, 300 and 400 °C with each gas at 1 bar, in eV": {"rev-vdW-DF2": [5.47, -6.52, -8.83, -11.1], "r²SCAN+rVV10": [6.59, -5.4, -7.71, -9.98], "optB88-vdW": [6.45, -5.55, -7.86, -10.12], "RPBE": [2.39, -9.6, -11.91, -14.18]}, "agreement": "The functionals agree on the sign at 300 °C, where they differ by up to 4.20 eV, or 46% of its mean size.", "by_other_methods": {"about": "Enthalpy at 298 K, partly from measurement. The gases and the solid's free atoms are in each method, in Gaussians, with rev-vdW-DF2's vibrations. The atoms condense by their elements' measured enthalpies of sublimation (CRC Handbook, 2000), and a compound forms from its elements in rev-vdW-DF2. It has no spin–orbit coupling, whose lowering of a heavy atom would put deposition further downhill. No rate or simulation uses it. Against the tabulated enthalpies of 12 reductions of gaseous halides and oxides by H₂, the mean absolute error was 0.46 eV (20% of the mean size) in ωB97M-V, 0.55 (23%) in ωB97M(2) and 0.35 (15%) in CCSD(T). So ωB97M-V missed our pass mark (0.5 eV and 15%). On the 26 reactions by which the slabs' methods were checked, the mean absolute error was 0.72 eV (21% of the mean size) in ωB97M-V, 0.85 (25%) in ωB97M(2) and 0.32 (9.4%) in CCSD(T). On the 3 that burn ligands, the mean absolute error was 1.68 eV (2.7% of the mean size) in ωB97M-V, 1.68 (2.7%) in ωB97M(2) and 0.32 (2.1%) in CCSD(T) (on the 1 that gave a value). No scored case had Rh or Ir.", "enthalpy_at_25_°C_eV": {"ωB97M-V": 5.05, "ωB97M(2)": 5.16}}}, "doses": [{"dose": "Ru(acac)3", "sum": "6 Al(s) + Ru(acac)3(g) → RuAl6(s) + 12/5 CH3CHCHC(CH3)O(g) + 3/5 CHCCHCCH* + 18/5 O*", "steps": [{"step": "Ru(acac)3(g) → Ru(acac)3*", "rev-vdW-DF2": [0.0, 3.6, 3.6, 3.5], "r²SCAN+rVV10": [-3.42, 0.0, 3.6, 3.6, 3.5], "optB88-vdW": [-3.85, 0.0, 3.6, 3.6, 3.5], "RPBE": [-0.87, 0.0, 3.6, 2.3, 1.3]}, {"step": "Ru(acac)3* → Ru(acac)2* + acac*", "note": "Its top isn't a converged saddle, but is held where a learned potential's was.", "rev-vdW-DF2": [7.8, 8.8, 9.4], "r²SCAN+rVV10": [-4.04, 0.48, 8.4, 9.3, 9.9], "optB88-vdW": [-4.34, 0.52, 7.9, 8.9, 9.6], "RPBE": [-3.95, 0.76, 5.4, 6.8, 7.7], "log10_prefactor": 13.5}, {"step": "Ru(acac)2* → Ru(acac)* + acac*", "rev-vdW-DF2": [0.44, 0.88, 4.1, 5.7, 6.9], "r²SCAN+rVV10": [0.81, 0.9, 3.8, 5.5, 6.7], "optB88-vdW": [0.41, 0.88, 4.1, 5.7, 6.9], "RPBE": [0.11, 0.66, 6.4, 7.7, 8.5], "bonds_at_the_saddle": "Ru–C 3.15 Å", "log10_prefactor": 13.4}, {"step": "Ru(acac)* → Ru* + acac*", "note": "Its lowest proposed path only rose, with no saddle, so the barrier is a lower bound for that path.", "rev-vdW-DF2": [8.6, 9.3, 9.8], "r²SCAN+rVV10": [0.61, 0.61, 5.8, 6.9, 7.8], "optB88-vdW": [0.27, 0.27, 9.4, 10.0, 10.4], "RPBE": [0.25, 0.25, 9.6, 10.2, 10.5], "log10_prefactor": 12.3}, {"step": "acac* → CH3CCHC(CH3)O* + O*", "times": "3", "rev-vdW-DF2": [-0.13, 0.65, 6.7, 7.9, 8.7], "r²SCAN+rVV10": [0.04, 0.67, 6.5, 7.7, 8.6], "optB88-vdW": [-0.24, 0.58, 7.5, 8.5, 9.3], "RPBE": [-0.19, 0.64, 6.8, 8.0, 8.8], "bonds_at_the_saddle": "C–O 1.93 Å", "log10_prefactor": 13.7}, {"step": "CH3CCHC(CH3)O* → CH3CCHCCH3* + O*", "times": "3/5", "rev-vdW-DF2": [-0.39, 0.55, 7.7, 8.6, 9.3], "r²SCAN+rVV10": [-0.28, 0.55, 7.6, 8.6, 9.3], "optB88-vdW": [-0.52, 0.43, 8.9, 9.7, 10.2], "RPBE": [-0.37, 0.61, 7.0, 8.1, 8.9], "bonds_at_the_saddle": "C–O 2.10 Å", "log10_prefactor": 13.5}, {"step": "CH3CCHCCH3* → CH3CCHCCH2* + H*", "times": "3/5", "rev-vdW-DF2": [0.37, 1.24, 0.5, 2.5, 4.0], "r²SCAN+rVV10": [0.51, 1.39, -1.1, 1.2, 2.9], "optB88-vdW": [0.26, 1.24, 0.5, 2.6, 4.0], "RPBE": [0.18, 1.27, 0.2, 2.3, 3.8], "bonds_at_the_saddle": "C–H 1.81 Å", "log10_prefactor": 13.4}, {"step": "CH3CCHCCH2* → CH2CCHCCH2* + H*", "times": "3/5", "rev-vdW-DF2": [0.61, 1.36, -0.8, 1.4, 3.0], "r²SCAN+rVV10": [0.82, 1.55, -2.8, -0.3, 1.6], "optB88-vdW": [0.56, 1.38, -1.0, 1.3, 2.9], "RPBE": [0.72, 1.59, -3.2, -0.6, 1.3], "bonds_at_the_saddle": "C–H 1.79 Å", "log10_prefactor": 13.4}, {"step": "CH2CCHCCH2* → CH2CCHCCH* + H*", "times": "3/5", "rev-vdW-DF2": [0.21, 0.95, 3.6, 5.1, 6.1], "r²SCAN+rVV10": [0.09, 0.82, 5.0, 6.2, 7.1], "optB88-vdW": [0.42, 1.16, 1.4, 3.3, 4.6], "RPBE": [0.59, 1.4, -1.2, 1.1, 2.8], "bonds_at_the_saddle": "C–H 1.77 Å", "log10_prefactor": 13.4}, {"step": "CH2CCHCCH* → CHCCHCCH* + H*", "times": "3/5", "rev-vdW-DF2": [0.13, 1.04, 3.3, 5.0, 6.2], "r²SCAN+rVV10": [0.3, 1.21, 1.5, 3.5, 4.9], "optB88-vdW": [0.04, 0.98, 3.9, 5.5, 6.7], "RPBE": [0.07, 1.06, 3.1, 4.8, 6.1], "bonds_at_the_saddle": "C–H 1.77 Å", "log10_prefactor": 14.1}, {"step": "CH3CCHC(CH3)O* + H* → CH3CHCHC(CH3)O*", "times": "12/5", "rev-vdW-DF2": [-0.92, 0.45, 8.6, 9.5, 10.1], "r²SCAN+rVV10": [-1.19, 0.26, 10.6, 11.1, 11.5], "optB88-vdW": [-0.85, 0.48, 8.2, 9.2, 9.8], "RPBE": [-0.91, 0.32, 10.0, 10.6, 11.0], "bonds_at_the_saddle": "C–H 1.83 Å", "log10_prefactor": 13.4}, {"step": "CH3CHCHC(CH3)O* → CH3CHCHC(CH3)O(g)", "times": "12/5", "rev-vdW-DF2": [2.71, 2.71, -9.4, -4.5, -1.0], "r²SCAN+rVV10": [2.69, 2.69, -9.2, -4.3, -0.9], "optB88-vdW": [2.83, 2.83, -10.6, -5.5, -1.9], "RPBE": [1.6, 1.6, 2.4, 5.3, 7.3], "log10_prefactor": 19.4}, {"step": "Al(s) → Al*", "times": "6", "reaction_energy_eV": {"rev-vdW-DF2": 0.77, "r²SCAN+rVV10": 1.05, "optB88-vdW": 0.68, "RPBE": 0.73}}, {"step": "Ru* → Ru(s)", "reaction_energy_eV": {"rev-vdW-DF2": -1.54, "r²SCAN+rVV10": -1.83, "optB88-vdW": -1.37, "RPBE": -1.11}}, {"step": "1/6 Ru(s) + Al* → 1/6 RuAl6(s)", "times": "6", "reaction_energy_eV": {"rev-vdW-DF2": -1.14, "r²SCAN+rVV10": -1.45, "optB88-vdW": -1.07, "RPBE": -1.1}}]}, {"dose": "Al(C2H5)3", "sum": "6 Al(C2H5)3(g) + 3/5 CHCCHCCH* + 18/5 O* → 6 Al(s) + 3/5 CH3CHCHC(CH3)O(g) + 27/2 C2H4(g) + 9/2 C2H6(g) + 3 H2O(g)", "steps": [{"step": "Al(C2H5)3(g) → Al(C2H5)3*", "times": "6", "rev-vdW-DF2": [-1.69, 0.0, 4.9, 4.8, 4.8], "r²SCAN+rVV10": [-1.89, 0.0, 4.9, 4.8, 4.8], "optB88-vdW": [-1.69, 0.0, 4.9, 4.8, 4.8], "RPBE": [-0.3, 0.0, 1.1, 0.7, 0.5]}, {"step": "Al(C2H5)3* → Al(C2H5)2* + C2H5*", "times": "6", "rev-vdW-DF2": [0.29, 0.79, 5.4, 6.8, 7.8], "r²SCAN+rVV10": [0.48, 0.95, 3.7, 5.4, 6.6], "optB88-vdW": [0.25, 0.74, 5.9, 7.2, 8.2], "RPBE": [0.01, 0.7, 6.3, 7.6, 8.5], "bonds_at_the_saddle": "Al–C 3.75 Å", "log10_prefactor": 13.7}, {"step": "Al(C2H5)2* → Al(C2H5)* + C2H5*", "times": "6", "rev-vdW-DF2": [0.24, 0.5, 7.5, 8.4, 9.0], "r²SCAN+rVV10": [0.53, 0.82, 4.1, 5.6, 6.6], "optB88-vdW": [0.23, 0.45, 8.0, 8.8, 9.4], "RPBE": [0.19, 0.63, 6.2, 7.3, 8.1], "bonds_at_the_saddle": "Al–C 3.59 Å", "log10_prefactor": 12.8}, {"step": "Al(C2H5)* → Al* + C2H5*", "times": "6", "rev-vdW-DF2": [-0.23, 0.14, 10.9, 11.1, 11.3], "r²SCAN+rVV10": [-0.06, 0.36, 8.5, 9.2, 9.6], "optB88-vdW": [-0.3, 0.06, 11.7, 11.8, 11.9], "RPBE": [-0.33, 0.2, 10.3, 10.6, 10.9], "bonds_at_the_saddle": "Al–C 3.08 Å", "log10_prefactor": 12.3}, {"step": "C2H5* → C2H4* + H*", "times": "27/2", "rev-vdW-DF2": [0.47, 1.22, 1.1, 3.2, 4.7], "r²SCAN+rVV10": [0.74, 1.33, 0.0, 2.3, 3.9], "optB88-vdW": [0.39, 1.21, 1.3, 3.4, 4.9], "RPBE": [0.5, 1.26, 0.7, 2.9, 4.4], "bonds_at_the_saddle": "C–H 2.02 Å", "log10_prefactor": 14.0}, {"step": "CHCCHCCH* + H* → CH2CCHCCH*", "times": "3/5", "rev-vdW-DF2": [-0.13, 0.91, 3.5, 5.2, 6.4], "r²SCAN+rVV10": [-0.3, 0.91, 3.5, 5.2, 6.4], "optB88-vdW": [-0.04, 0.94, 3.2, 4.9, 6.2], "RPBE": [-0.07, 0.98, 2.7, 4.5, 5.8], "bonds_at_the_saddle": "C–H 1.77 Å", "log10_prefactor": 13.2}, {"step": "CH2CCHCCH* + H* → CH2CCHCCH2*", "times": "3/5", "rev-vdW-DF2": [-0.21, 0.74, 5.1, 6.5, 7.5], "r²SCAN+rVV10": [-0.09, 0.74, 5.2, 6.6, 7.5], "optB88-vdW": [-0.42, 0.74, 5.2, 6.5, 7.5], "RPBE": [-0.59, 0.81, 4.4, 5.9, 7.0], "bonds_at_the_saddle": "C–H 1.77 Å", "log10_prefactor": 13.1}, {"step": "CH2CCHCCH2* + H* → CH3CCHCCH2*", "times": "3/5", "rev-vdW-DF2": [-0.61, 0.76, 4.8, 6.2, 7.1], "r²SCAN+rVV10": [-0.82, 0.73, 5.1, 6.4, 7.3], "optB88-vdW": [-0.56, 0.82, 4.2, 5.6, 6.7], "RPBE": [-0.72, 0.86, 3.7, 5.2, 6.3], "bonds_at_the_saddle": "C–H 1.79 Å", "log10_prefactor": 12.8}, {"step": "CH3CCHCCH2* + H* → CH3CCHCCH3*", "times": "3/5", "rev-vdW-DF2": [-0.37, 0.87, 3.3, 4.8, 5.9], "r²SCAN+rVV10": [-0.51, 0.88, 3.2, 4.7, 5.8], "optB88-vdW": [-0.26, 0.98, 2.2, 3.9, 5.1], "RPBE": [-0.18, 1.09, 0.9, 2.9, 4.3], "bonds_at_the_saddle": "C–H 1.81 Å", "log10_prefactor": 12.5}, {"step": "C2H5* + H* → C2H6*", "times": "9/2", "rev-vdW-DF2": [-0.05, 1.35, -1.5, 1.0, 2.8], "r²SCAN+rVV10": [-0.27, 1.17, 0.5, 2.7, 4.2], "optB88-vdW": [0.04, 1.53, -3.3, -0.5, 1.5], "RPBE": [-0.2, 1.51, -3.1, -0.3, 1.6], "bonds_at_the_saddle": "C–H 1.53 Å", "log10_prefactor": 12.9}, {"step": "C2H4* → C2H4(g)", "times": "27/2", "rev-vdW-DF2": [0.94, 0.94, 6.8, 8.5, 9.7], "r²SCAN+rVV10": [0.81, 0.81, 8.2, 9.6, 10.6], "optB88-vdW": [1.02, 1.02, 6.0, 7.8, 9.1], "RPBE": [0.5, 0.5, 11.5, 12.4, 12.9], "log10_prefactor": 16.8}, {"step": "C2H6* → C2H6(g)", "times": "9/2", "rev-vdW-DF2": [0.2, 0.2, 11.9, 12.1, 12.2], "r²SCAN+rVV10": [0.21, 0.21, 11.8, 12.0, 12.1], "optB88-vdW": [0.25, 0.25, 11.4, 11.7, 11.8], "RPBE": [-0.08, 0.0, 13.0, 13.1, 13.1], "log10_prefactor": 13.9}, {"step": "Al* → Al(s)", "times": "6", "reaction_energy_eV": {"rev-vdW-DF2": -0.77, "r²SCAN+rVV10": -1.05, "optB88-vdW": -0.68, "RPBE": -0.73}}, {"step": "CH3CCHCCH3* + O* → CH3CCHC(CH3)O*", "times": "3/5", "rev-vdW-DF2": [0.39, 0.94, 2.0, 3.8, 5.0], "r²SCAN+rVV10": [0.28, 0.83, 3.1, 4.7, 5.8], "optB88-vdW": [0.52, 0.95, 1.9, 3.6, 4.9], "RPBE": [0.37, 0.97, 1.6, 3.4, 4.7], "bonds_at_the_saddle": "C–O 2.10 Å", "log10_prefactor": 12.0}, {"step": "CH3CCHC(CH3)O* + H* → CH3CHCHC(CH3)O*", "times": "3/5", "values": "as above"}, {"step": "CH3CHCHC(CH3)O* → CH3CHCHC(CH3)O(g)", "times": "3/5", "values": "as above"}, {"step": "H* + O* → OH*", "times": "6", "rev-vdW-DF2": [-0.07, 0.89, 3.7, 5.3, 6.4], "r²SCAN+rVV10": [-0.29, 0.73, 5.3, 6.6, 7.5], "optB88-vdW": [0.07, 1.06, 1.8, 3.7, 5.1], "RPBE": [-0.08, 0.95, 2.9, 4.7, 5.9], "bonds_at_the_saddle": "O–H 1.38 Å", "log10_prefactor": 13.0}, {"step": "2 OH* → H2O* + O*", "times": "3", "note": "Its lowest proposed path had no saddle. Any further barrier is the height of a pose on that path over the lowest one.", "rev-vdW-DF2": [1.03, 1.03, 2.8, 4.8, 6.2], "r²SCAN+rVV10": [1.04, 1.04, 2.7, 4.7, 6.2], "optB88-vdW": [1.05, 1.05, 2.6, 4.7, 6.1], "RPBE": [1.01, 1.02, 2.9, 4.9, 6.2], "log10_prefactor": 13.9}, {"step": "H2O* → H2O(g)", "times": "3", "rev-vdW-DF2": [0.6, 0.6, 9.6, 10.5, 11.1], "r²SCAN+rVV10": [0.69, 0.69, 8.6, 9.7, 10.4], "optB88-vdW": [0.6, 0.6, 9.6, 10.5, 11.1], "RPBE": [0.29, 0.29, 12.9, 13.1, 13.1], "log10_prefactor": 15.8}]}]}, "competing_reactions": {"fastest_steps_of_each_reactant_and_ligand": {"Ru(acac)3*": [{"step": "Ru(acac)3* + H* → Ru(acac)2* + Hacac*", "note": "Its top isn't a converged saddle, but is held where a learned potential's was.", "rev-vdW-DF2": [10.4, 10.7, 10.9], "r²SCAN+rVV10": [-4.24, 0.0, 12.7, 12.6, 12.6], "optB88-vdW": [-4.16, 0.27, 9.3, 9.8, 10.2], "RPBE": [-3.81, 0.23, 9.8, 10.2, 10.5], "log10_prefactor": 12.2}, {"step": "Ru(acac)3* → Ru(acac)2* + acac*", "values": "as above"}, {"step": "Ru(acac)3* → Ru(CH3C(O)CC(CH3)O)(acac)2* + H*", "rev-vdW-DF2": [-7.6, -4.4, -2.1], "r²SCAN+rVV10": [-2.31, 2.32, -11.2, -7.4, -4.6], "optB88-vdW": [-2.63, 2.04, -8.2, -4.9, -2.5], "RPBE": [-1.74, 3.02, -18.7, -13.5, -9.9], "bonds_at_the_saddle": "C–H 1.47 Å", "log10_prefactor": 13.1}, {"step": "Ru(acac)3* → Ru(acac)3(g)", "rev-vdW-DF2": [-15.2, -8.7, -4.2], "r²SCAN+rVV10": [3.42, 3.42, -14.5, -8.2, -3.8], "optB88-vdW": [3.85, 3.85, -19.1, -12.0, -7.0], "RPBE": [0.87, 0.87, 12.7, 13.1, 13.1], "log10_prefactor": 21.9}], "Al(C2H5)3*": [{"step": "Al(C2H5)3* → Al(C2H5)2* + C2H5*", "values": "as above"}, {"step": "Al(C2H5)3* → Al(C2H5)3(g)", "rev-vdW-DF2": [1.69, 1.69, 2.0, 5.0, 7.1], "r²SCAN+rVV10": [1.89, 1.89, -0.1, 3.2, 5.6], "optB88-vdW": [1.69, 1.69, 2.0, 5.0, 7.1], "RPBE": [0.3, 0.3, 13.0, 13.1, 13.1], "log10_prefactor": 19.9}], "acac*": [{"step": "acac* → CH3C(CH)O* + CH3CO*", "rev-vdW-DF2": [0.44, 0.46, 8.3, 9.1, 9.7], "r²SCAN+rVV10": [0.48, 0.48, 8.4, 9.2, 9.8], "optB88-vdW": [0.36, 0.41, 8.8, 9.6, 10.1], "RPBE": [0.0, 0.36, 9.4, 10.0, 10.5], "bonds_at_the_saddle": "C–C 2.15 Å", "log10_prefactor": 13.2}, {"step": "acac* → CH3CCHC(CH3)O* + O*", "values": "as above"}, {"step": "acac* → CH3C(O)CC(CH3)O* + H*", "rev-vdW-DF2": [-0.01, 0.95, 5.5, 7.1, 8.2], "r²SCAN+rVV10": [0.02, 0.82, 6.9, 8.2, 9.2], "optB88-vdW": [-0.07, 1.06, 4.3, 6.1, 7.4], "RPBE": [-0.3, 0.83, 6.8, 8.2, 9.1], "bonds_at_the_saddle": "C–H 1.41 Å", "log10_prefactor": 15.4}], "C2H5*": [{"step": "C2H5* → C2H4* + H*", "values": "as above"}, {"step": "C2H5* → CH3CH* + H*", "rev-vdW-DF2": [0.83, 1.86, -5.5, -2.3, 0.0], "r²SCAN+rVV10": [1.1, 1.93, -6.2, -2.9, -0.5], "optB88-vdW": [0.76, 1.96, -6.5, -3.2, -0.8], "RPBE": [0.85, 2.0, -6.9, -3.4, -1.0], "bonds_at_the_saddle": "C–H 1.53 Å", "log10_prefactor": 14.1}, {"step": "C2H5* → CH2* + CH3*", "rev-vdW-DF2": [0.43, 2.32, -10.3, -6.1, -3.2], "r²SCAN+rVV10": [0.6, 2.43, -11.5, -7.1, -4.0], "optB88-vdW": [0.34, 2.29, -10.0, -5.8, -2.9], "RPBE": [0.4, 2.38, -11.0, -6.7, -3.6], "bonds_at_the_saddle": "C–C 2.31 Å", "log10_prefactor": 14.3}]}, "the_precursor_alone": {"about": "One dose and purge of the precursor on the clean face at 400 °C, in rev-vdW-DF2's simulation.", "gases_given_off_less_taken_up_per_nm2": {"CH3CCH(g)": 4.9, "Ru(acac)3(g)": -3.5, "CH3CHCHC(CH3)O(g)": 3.2, "C2H2(g)": 3.1, "CH3CHO(g)": 2.5, "CH2CCHCCH(g)": 1.2, "CO(g)": 0.73}, "left_on_each_nm2": {"O*": 14}, "one_of_its_routes": "Ru(acac)3(g) → Ru(s) + 9/4 CH3CHCHC(CH3)O(g) + 3/4 CH2CCHCCH(g) + 15/4 O*", "steps": [{"step": "Ru(acac)3(g) → Ru(acac)3*", "values": "as above"}, {"step": "Ru(acac)3* → Ru(acac)2* + acac*", "values": "as above"}, {"step": "Ru(acac)2* → Ru(acac)* + acac*", "values": "as above"}, {"step": "Ru(acac)* → Ru* + acac*", "values": "as above"}, {"step": "acac* → CH3CCHC(CH3)O* + O*", "times": "3", "values": "as above"}, {"step": "CH3CCHC(CH3)O* → CH3CCHCCH3* + O*", "times": "3/4", "values": "as above"}, {"step": "CH3CCHCCH3* → CH3CCHCCH2* + H*", "times": "3/4", "values": "as above"}, {"step": "CH3CCHCCH2* → CH2CCHCCH2* + H*", "times": "3/4", "values": "as above"}, {"step": "CH2CCHCCH2* → CH2CCHCCH* + H*", "times": "3/4", "values": "as above"}, {"step": "CH3CCHC(CH3)O* + H* → CH3CHCHC(CH3)O*", "times": "9/4", "values": "as above"}, {"step": "CH3CHCHC(CH3)O* → CH3CHCHC(CH3)O(g)", "times": "9/4", "values": "as above"}, {"step": "CH2CCHCCH* → CH2CCHCCH(g)", "times": "3/4", "rev-vdW-DF2": [3.07, 3.07, -12.3, -6.6, -2.7], "r²SCAN+rVV10": [3.26, 3.26, -14.3, -8.3, -4.1], "optB88-vdW": [2.9, 2.9, -10.5, -5.1, -1.4], "RPBE": [1.78, 1.78, 1.5, 4.7, 7.0], "log10_prefactor": 20.4}, {"step": "Ru* → Ru(s)", "values": "as above"}]}, "by_thermodynamics": {"about": "Each reactant's most favourable overall reaction by itself or with the film, whatever its rate, among the calculated solids and this network's gases, by rev-vdW-DF2's free energy at 300 °C.", "Ru(acac)3": {"reaction": "4 RuAl(s) + Ru(acac)3(g) → 2 Al2O3(s) + 5 Ru(s) + 39/4 C(s) + 21/4 CH4(g)", "electronic energy, and free energy at 200, 300 and 400 °C with each gas at 1 bar, in eV": {"rev-vdW-DF2": [-19.97, -21.89, -22.2, -22.49], "r²SCAN+rVV10": [-20.81, -22.72, -23.04, -23.33], "optB88-vdW": [-20.87, -22.78, -23.1, -23.39], "RPBE": [-15.9, -17.81, -18.13, -18.42]}, "agreement": "The functionals agree on the sign at 300 °C, where they differ by up to 4.97 eV, or 23% of its mean size."}, "Al(C2H5)3": {"reaction": "2 RuAl(s) + Al(C2H5)3(g) → Ru2Al3(s) + 9/4 C(s) + 15/4 CH4(g)", "electronic energy, and free energy at 200, 300 and 400 °C with each gas at 1 bar, in eV": {"rev-vdW-DF2": [-3.03, -4.48, -4.75, -5.01], "r²SCAN+rVV10": [-3.25, -4.7, -4.97, -5.23], "optB88-vdW": [-2.88, -4.6, -4.86], "RPBE": [-2.92, -4.37, -4.64, -4.9]}}}, "decomposition_in_the_gas": {"method": "Single points in Gaussian bases in our DFT code, on PBE0-D3(BJ) structures, for the single steps that a search with the learned potential OrbMol-v2 found likeliest. Saddles have transition-state theory's rates, and bonds that break without one a ceiling, from rejoining at every collision. The rates are for 10 Pa of the vapour in 100 Pa of N2, and are forward ones alone, so less is lost where the products rejoin. Surfaces, chains and routes of several steps aren't counted, and can be far faster. Against 5 measured rates of silanes' and aluminium alkyls' eliminations at high pressure, the rates were off by a mean factor of 18.1 in ωB97M-V, 19.8 in PBE0-D3(BJ) and 86.0 in r²SCAN-D4. As free-energy barriers, in ωB97M-V, 8 differences between them of over 0.2 eV (0.68 on average) were 29% off, and 100% had the right sign. So ωB97M-V missed our pass mark (tenfold, with differences under 50% off and 85% right in sign). No transition metal's rate was checked, nor the slowing at low pressure. These rates aren't in the simulation.", "Ru(acac)3": {"fastest_at_400_°C": "Ru(acac)3 → Ru(CH3C(O)CHCO)(acac)2 + CH3", "log10 of a ceiling on the calculated channels' forward rate per second at 200, 300 and 400 °C": {"ωB97M-V": [-11.2, -6.0, -2.2], "PBE0-D3(BJ)": [-10.8, -5.5, -1.7], "r²SCAN-D4": [-7.6, -3.1, 0.1], "ωB97M(2)": [-9.3, -4.5, -1.1]}}, "Al(C2H5)3": {"fastest_at_400_°C": "Al(C2H5)3 → AlH(C2H5)2 + C2H4", "log10 of the calculated channels' forward rate per second at 200, 300 and 400 °C": {"ωB97M-V": [-1.5, 1.0, 2.8], "PBE0-D3(BJ)": [-0.8, 1.6, 3.3], "r²SCAN-D4": [0.5, 2.6, 4.2], "ωB97M(2)": [-2.0, 0.6, 2.4], "CCSD(T)": [-1.8, 0.8, 2.6]}}}}, "simulated_growth": {"about": "Simulated every 25 °C. Growth is the metal's atoms a nm² in the last cycle, and counts from 0.15. It's unlimited, as in chemical vapour deposition, if it's over 30 or if a dose of the precursor by itself still deposits over a quarter as much after 200 to 1,900 s of it, on the shared steps, which lack any traps or routes that this cycle's add. That deposit may then still be changing, by tenfold or more. What one reactant deposits otherwise is named at about that share, and etching is a net loss of the metal. Such rates assume an endless supply of gas. Self-limited growth needn't be saturated, since the cycle may clear the residues that stop a reactant by itself. A window is where growth is self-limited, the metal's share of the deposit is within 9 at.% of the film's, the precursor doesn't go on depositing with its residues, and no foreign solid is named. One is named only if it's favoured at the end of every dose (in unlimited growth, of the precursor's), among the elements and the incomplete set of compounds, nearly all binary, that were calculated. The face also has to hold over one atom a nm² of each of its foreign elements, even if only in whole ligands, so a solid may be favoured within a window too. Of several, the one that gains most for each of its atoms is named, though another may be more stable. All four functionals put every checked deposition from a halide, a carbonyl or RuO4 too far uphill, by about half of its enthalpy's mean size, so a lack of growth, or etching, may be false even where they agree.", "doubt": "The precursor's carbon has no sink in the model's main runs, so any that stays shuts the face, and limits the growth by assumption. A lack of deposition by the precursor alone, or a window's upper end, is therefore no sign that it's stable. In the other limit, if its carbon can also become graphite with no barrier, which may be too easy, the precursor alone still stops up to 650 °C in rev-vdW-DF2. Other residues, or fragments that don't reach bare C, can still shut the face, so that is no sign of stability either. In rev-vdW-DF2 at 275 to 400 °C a dose converts or removes nearly all of the main solid in the one layer within reach, so with a deeper reach it might go on. Near or below the simulated amounts of O*, DFT's layers rebuild the face or react, so their saturation is unsure, and a real face may go on reacting.", "rev-vdW-DF2": {"°C": [100, 150, 200, 300, 350, 400], "Ru in a cycle": [0.0071, 0.018, 0.011], "Al in a cycle": [0, 0.049], "Ru from the precursor alone, with no sink for its carbon": [0, 0.019, 0, 0.011, 0, 0, 0], "Ru from the precursor alone, if its residues can form solids, and its carbon graphite, with no barrier": [0, 0.019, 0, 0.021, 0, 0, 0], "atoms from Al(C2H5)3 alone, in one dose after a long exposure of the clean face": [140, 2000, 17000, 520000], "still_changing_in_the_last_cycle": "150 and 200 to 225 °C", "earlier_cycles_that_did_grow_where_the_last_doesn't,_if_ten_or_more": {"150 °C": 14, "225 °C": 14}, "C left in broken ligands by its first dose": [9.8, 0]}, "r²SCAN+rVV10": {"°C": [100, 150, 200, 300, 350, 400], "Ru in a cycle": [0, 0, 1.2], "Al in a cycle": [0, 0, 0, 39, 86000], "Ru from the precursor alone, with no sink for its carbon": [0, 0, 0.011, 0.0061, 0, 0], "Ru from the precursor alone, if its residues can form solids, and its carbon graphite, with no barrier": [0, 0, 0.011, 0.019, 0.0059, 0, 0], "atoms from Al(C2H5)3 alone, in one dose after a long exposure of the clean face": [0, 0.42, 190, 2000, 86000], "still_changing_in_the_last_cycle": "175 °C", "earlier_cycles_that_did_grow_where_the_last_doesn't,_if_ten_or_more": {"200 °C": 16}, "at_225_°C_where_the_cycles_give_no_growth": {"most_limiting_step": "The face is still slowly filling with O, of which the doses remove less than they bring."}}, "optB88-vdW": {"°C": [100, 150, 200, 300, 350, 400], "Ru in a cycle": [0, 0, 0.018, 0], "Al in a cycle": [0, 0, 0.077, 0.084], "Ru from the precursor alone, with no sink for its carbon": [0, 0.0053, 0.0088, 0, 0, 0, 0], "Ru from the precursor alone, if its residues can form solids, and its carbon graphite, with no barrier": [0, 0.0053, 0.0088, 0, 0, 0, 0], "atoms from Al(C2H5)3 alone, in one dose after a long exposure of the clean face": [2.9, 68, 1000, 9800, 66000, 350000], "still_changing_in_the_last_cycle": "200 and 300 °C", "earlier_cycles_that_did_grow_where_the_last_doesn't,_if_ten_or_more": {"150 °C": 25}, "C left in broken ligands by its first dose": [5.3, 11, 0.0096, 0], "at_225_°C_where_the_cycles_give_no_growth": {"most_limiting_step": "None was confirmed. Making Ru(acac)3* → Ru(acac)2* + acac* ten times faster both ways raises the growth a few cycles later from 2.9e-05 to 9.8e-05, the most of 27 tried that pile up no residue, but that gain fades. Over the last 20 of 200 more cycles the mean growth is 6.8e-06 with that haste, and 5e-06 without. No other step was followed so long."}}, "RPBE": {"°C": [100, 150, 200, 300, 350, 400], "Ru in a cycle": [0, 0, 0, 0, 0, 0, 0], "Al in a cycle": [0, 0, 0, 0, 0, 0, 0.0092], "Ru from the precursor alone, with no sink for its carbon": [0, 0, 0, 0, 0, 0, 0], "Ru from the precursor alone, if its residues can form solids, and its carbon graphite, with no barrier": [0, 0, 0, 0, 0, 0, 0], "still_changing_in_the_last_cycle": "625 to 650 °C", "C left in broken ligands by its first dose": [0, 0], "at_400_°C_where_the_cycles_give_no_growth": {"most_limiting_step": "None was found within a few cycles, but making Al(C2H5)3* → Al(C2H5)2* + C2H5* ten times faster both ways helps later. Over the last 20 of 200 more cycles the mean growth is 0.0015 with that haste, and 0.00032 without. No other step was followed so long."}}, "rev-vdW-DF2, if every adsorbate crowds every other": {"50 to 100 °C": "no growth of RuAl, with solid C favoured", "125 to 225 °C": "no growth of RuAl, with solid Al2O3 favoured; the co-reactant by itself, from the clean face, goes on depositing its own metal", "250 °C": "the cycles deposit an excess of the co-reactant's metal, off the film's composition, with solid Al2O3 favoured; the co-reactant by itself, from the clean face, goes on depositing its own metal", "275 to 325 °C": "no growth of RuAl, with solid Al2O3 favoured; the co-reactant by itself, from the clean face, goes on depositing its own metal", "375 to 650 °C": "no growth of RuAl, with solid Al2O3 favoured; the co-reactant by itself, from the clean face, goes on depositing its own metal"}}, "one_simulated_cycle": {"about": "Only the largest amounts are given.", "doses": [{"dose": "Ru(acac)3", "gases_given_off_less_taken_up": {"CH3CHCHC(CH3)O(g)": 4.0, "Hacac(g)": 0.76, "CH3CHO(g)": 0.76, "CH3CCH(g)": 0.2, "C2H4(g)": 0.03}, "left_after_its_purge": {"O*": 7.8, "Al*": 7.5, "CH3C(C)O*": 1.4, "CHCCHCCH*": 1.2, "Al(acac)*": 0.61}, "change_in_solids": {"RuAl6(s)": 1.8, "Ru4Al13(s)": 0.14}}, {"dose": "Al(C2H5)3", "gases_given_off_less_taken_up": {"C2H4(g)": 1700, "H2(g)": 820, "C2H6(g)": 19, "H2O(g)": 5.9, "CH3CHCHC(CH3)O(g)": 0.85, "Al(C2H5)2(acac)(g)": 0.67}, "left_after_its_purge": {"Al*": 7.9, "O*": 1.5, "Al(C2H5)(acac)*": 1.4, "CH3C(CH)O*": 0.23}, "change_in_solids": {"RuAl6(s)": 0.072}}]}, "simulated_window_up_to_400_°C": {"rev-vdW-DF2": "none", "r²SCAN+rVV10": "none", "optB88-vdW": "none", "RPBE": "none", "agreement": "No functional has one.", "rev-vdW-DF2, if every adsorbate crowds every other": "none"}}